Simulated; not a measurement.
{"formula": "V5Mo4Au", "space_group": "P4/mmm", "property": "magnetic moments under pressure", "method": {"name": "r²SCAN, from cells of slightly less and more volume with the shape and atoms relaxed, at 0 K", "program": "dft", "known_error": "In our tests of r²SCAN on three strongly magnetic metals, the net moment's fall with pressure was within 12% of the measured one in two of them, but three times too small in YFe₂, and in 29 crystals whose d ln m/d ln V was 1 or more, another meta-GGA found no magnetic order in half, and typically differed by a factor of two in the rest."}, "notes": ["The values leave out spin–orbit coupling.", "The remaining notes are on the crystal's structure and ground state.", "r²SCAN can give a metal moments that are too large, or that the real one lacks, and can choose the wrong order."], "caution": "The crystal's structure or ground state is in some doubt; see the notes after the results.", "structure": {"cell": {"a": 3.09, "c": 15.328}, "sites": [["V", "1a", 0, 0, 0], ["V", "2g", 0, 0, 0.1978], ["V", "2g", 0, 0, 0.3889], ["Mo", "2h", 0.5, 0.5, 0.099], ["Mo", "2h", 0.5, 0.5, 0.2978], ["Au", "1d", 0.5, 0.5, 0.5]], "relaxed_in": "r²SCAN", "starting_structure": "a calculated one from the Alexandria database"}, "values": {"log_moment_slope_with_log_volume": 3.15, "hydrostatic_bulk_modulus_GPa": 212}, "ground_state": {"method": "r²SCAN", "program": "dft", "energy_above_hull_meV_per_atom": 34, "magnetic_order": "ferromagnetic", "kind_of_order_is_decided_in_this_method": false}, "notes_on_the_results": {"notes": ["With 2% less and more volume (steps of 0.02 in ln V), and the shape and atoms relaxed, in the same magnetic order, the pressure changes by +4.43 and −4.05 GPa, which is a bulk modulus of 212 GPa. Each 1% of volume changes a by 0.31% and c by 0.38%.", "The integral of the spin density's size, which is 0.38 μB per atom, changes by −6.31% when squeezed and by +6.29% when stretched, so d ln m/d ln V is 3.15. The net moment changes by −0.073 and +0.059 μB per formula unit.", "The remaining notes are on the crystal's structure and ground state.", "The magnetic order is undecided, since the lowest states are too close to rank with confidence."]}, "run_times": {"this_property": ["r²SCAN relaxation in a fixed cell, 5 runs (10 atoms, 576 k-points, spin-polarised): from 13 s (2 steps) to 32 s (3 steps) on 16 vCPUs (AMD EPYC), summing to 2.0 min."]}}